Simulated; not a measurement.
{"formula": "Ba4IrAuI2", "space_group": "P2/m", "property": "electric field gradients and quadrupole couplings", "method": {"name": "r²SCAN+rVV10", "program": "our DFT code", "known_error": "These runs use's own PAW data, which differ from the ground state's."}, "notes": ["The gradients are for atoms at rest. Vzz is the tensor's principal value of largest size. A coupling is the size of eQVzz/h, for the isotope's tabulated quadrupole moment Q (Stone, IAEA, INDC(NDS)-0833, 2021). A site's number counts its element's sites in the structure's order.", "Spin–orbit coupling is left out, which can move the gradients at and beside Ir, Au and I. In our tests it moved some heavy elements' by next to nothing, and Bi's in Bi₂Se₃ by over half.", "At Ba1, Ba2, Ir, I1 and I2, a coarser mesh of k-points may change the gradient by up to a quarter, or by 0.04 × 10²¹ V/m² where it is small."], "caution": "Some of these results are doubtful; see the notes after them.", "structure": {"cell": {"a": 7.932, "b": 4.563, "c": 8.911, "beta": 106.71}, "sites": [["Ba", "2m", 0.2442, 0, 0.7942], ["Ba", "2n", 0.2185, 0.5, 0.1993], ["Ir", "1a", 0, 0, 0], ["Au", "1e", 0.5, 0.5, 0], ["I", "1f", 0, 0.5, 0.5], ["I", "1g", 0.5, 0, 0.5]], "relaxed_in": "r²SCAN+rVV10", "starting_structure": "a calculated one from the Alexandria database"}, "values": {"sites": {"Ba1": {"Vzz_1e21_V_per_m2": -4.4, "asymmetry": 0.69, "isotope": "137Ba", "quadrupole_coupling_size_MHz": 25.1, "highest_NQR_line_MHz": 13.5}, "Ba2": {"Vzz_1e21_V_per_m2": 2.76, "asymmetry": 0.74, "isotope": "137Ba", "quadrupole_coupling_size_MHz": 15.8, "highest_NQR_line_MHz": 8.57}, "Ir": {"Vzz_1e21_V_per_m2": -6.6, "asymmetry": 0.27, "isotope": "191Ir", "quadrupole_coupling_size_MHz": 130, "highest_NQR_line_MHz": 65.9}, "Au": {"Vzz_1e21_V_per_m2": 12.0, "asymmetry": 0.78, "Vzz_axis": "at 27° to its shortest bond (to Ba)", "isotope": "197Au", "quadrupole_coupling_size_MHz": 159, "highest_NQR_line_MHz": 87.3}, "I1": {"Vzz_1e21_V_per_m2": 6.31, "asymmetry": 0.51, "isotope": "127I", "quadrupole_coupling_size_MHz": 105, "highest_NQR_line_MHz": 30.1}, "I2": {"Vzz_1e21_V_per_m2": 4.24, "asymmetry": 0.81, "isotope": "127I", "quadrupole_coupling_size_MHz": 70.5, "highest_NQR_line_MHz": 19.2}}}, "ground_state": {"method": "r²SCAN+rVV10", "program": "our DFT code", "energy_above_hull_meV_per_atom": 21, "magnetic_order": "none"}, "repeats": [{"of": "a calculation of field gradients", "report": ["Electric field gradients at Au, by VASP in r²SCAN+rVV10, for the crystal at rest. Vzz is the tensor's principal value of largest size, in 10²¹ V/m², and η its asymmetry. C_Q is the size of eQVzz/h, for ¹⁹⁷Au, which has spin 3/2 and Q = +547 mb. Every atom is held where it was in our DFT code's calculation of the field gradients.", "Au: Vzz = +11.8 at 26° to its shortest bond (to Ba) and η = 0.81, so ¹⁹⁷Au has C_Q = 156 MHz and its NQR line at 85.9 MHz.", "Vzz at other sites: Ba1 −4.29, Ba2 +2.53 (with η = 0.84, so of unsure sign), Ir −6.47, I1 +5.91, I2 +4.00 (with η = 0.81, so of unsure sign).", "Spin–orbit coupling is left out, which can move the gradients at and beside Ir, Au and I.", "The number of sites follows from the structure, which the repeat holds, so it isn't checked.", "In our repeats of about 150 crystals, VASP's gradients of over 10²¹ V/m² at Os to Hg differed in size from those of our DFT code by a median 19%, and were the larger four times in five."]}], "notes_on_the_results": {"notes": ["By Löwdin's projections in our DFT code, Au's d orbitals hold 9.71 electrons, and dxy + dx²−y² − (dxz + dyz)/2 − dz² is +0.01, with z along the axis of Vzz. These counts move charge from anions to cations, so they compare only between sites with like neighbours, and to about 0.03 electron. A positive imbalance makes Vzz more positive, but uneven p orbitals, which aren't counted, often outweigh it.", "The gradient at Au is less sure than the known error says. Those of linear gold(I) were 11 to 38% too small, and those of square-planar gold(III) up to 1.9 mm/s off, most of all where the measured one is near zero.", "The gradient at Ir is less sure than the known error says.", "Where the asymmetry is near 1, Vzz's sign and axis say little."]}, "run_times": {"this_property": ["Our DFT code, r²SCAN+rVV10 single point with electric field gradients (8 atoms, 1,296 k-points): 94 s on 16 vCPUs (Intel Xeon).", "Our DFT code, r²SCAN+rVV10 single point with electric field gradients on a coarser k-mesh as a check (8 atoms, 588 k-points): 68 s on 4 vCPUs (Intel Xeon).", "Our DFT code, r²SCAN+rVV10 single point (8 atoms, 288 k-points): 31 s on 16 vCPUs (Intel Xeon).", "Together these used 38 vCPU-minutes."]}}